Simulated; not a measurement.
{"formula": "Ir2MoIn", "space_group": "P4/mmm", "property": "Bader charges", "method": {"name": "r²SCAN, with Bader's analysis of the density", "program": "our DFT code", "known_error": "In our tests on over 100 crystals, our DFT code's and VASP's mean charges of an element differed by 0.01 e in the median, and by about 0.3 e at most, in perchlorates, where our DFT code's match a calculation with all the electrons."}, "notes": ["A Bader charge is not an oxidation state: in a salt it's usually smaller, and in an alloy it also counts how the atoms share the space.", "Our own script averages the atoms' charges, and gives any maximum of the density on a bond between two like atoms of a non-metal or metalloid to those atoms.", "Electrons between the atoms, as in an electride, count as an atom's unless the density has a maximum there.", "The values leave out spin–orbit coupling."], "values": {"mean_charges_e": {"Ir": -0.85, "Mo": 1.0, "In": 0.69}, "mean_basin_volumes_Å3": {"Ir": 18.1, "Mo": 12.4, "In": 14.4}}, "structure": {"cell": {"a": 2.867, "c": 7.664}, "sites": [["Ir", "2g", 0, 0, 0.234], ["Mo", "1c", 0.5, 0.5, 0], ["In", "1d", 0.5, 0.5, 0.5]], "relaxed_in": "r²SCAN", "starting_structure": "a calculated one from the Alexandria database"}, "ground_state": {"method": "r²SCAN", "program": "our DFT code", "energy_above_hull_meV_per_atom": 81, "magnetic_order": "none"}, "run_times": {"this_property": ["Our DFT code, r²SCAN single point with Bader charges (4 atoms, 3,072 k-points): 24 s on 4 vCPUs (Intel Xeon)."]}}